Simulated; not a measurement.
{"formula": "Y2RhIrGa4", "space_group": "Amm2", "property": "relaxed structure and formation energy", "method": {"name": "r²SCAN", "program": "dft", "known_error": "On alloys and other crystals with few anions or none in our tests, it missed measured formation enthalpies by 0.05 eV per atom and volumes by 1.5% on average. Its competing phases and elements may have used any of our builds. Put on one zero, their energies agreed within 0.13 meV per atom in nine of ten, but about one magnetic run in fifty ended in another state."}, "notes": ["A learned potential took the relaxation's first steps, and DFT finished it. No distortion of lower symmetry was looked for, except any that an order of spins or orbitals brings, so the crystal may be unstable against one.", "The values with spin–orbit coupling rest on a further run, with no atom moved. All the others leave it out.", "The hull is built from a list of measured and predicted phases of these elements, in the same method. Most of those were relaxed by a learned potential and then loosely by DFT, which in a few left the potential's cell as it was.", "In our tests the cohesive energies of 22 transition metals missed by 0.4 eV per atom on average, and a compound carries its elements' errors in proportion.", "The states at the Fermi level are averaged over about 0.1 eV.", "A label such as Y1 counts that element's sites, in the structure's order.", "The formation energy is relative to hcp Y (ferromagnetic in r²SCAN, unlike the real metal; the moments lower that metal by about 40 meV per Y atom), fcc Rh, fcc Ir and α-Ga.", "Our list of phases has no other structure of this formula, so none was compared."], "structure": {"cell": {"a": 6.697, "b": 4.289, "c": 10.119}, "sites": [["Y", "2a", 0, 0, 0], ["Y", "2b", 0.5, 0, 0.1598], ["Rh", "2a", 0, 0, 0.2838], ["Ir", "2b", 0.5, 0, 0.8739], ["Ga", "4c", 0.1935, 0, 0.7167], ["Ga", "4c", 0.3042, 0, 0.4416]], "relaxed_in": "r²SCAN", "before_relaxation": {"source": "a calculated one from the Open Quantum Materials Database", "space_group": "Amm2", "cell": {"a": 6.76, "b": 4.319, "c": 10.139}, "sites": [["Y", "2a", 0, 0, 0], ["Y", "2b", 0.5, 0, 0.1607], ["Rh", "2a", 0, 0, 0.2844], ["Ir", "2b", 0.5, 0, 0.8751], ["Ga", "4c", 0.1951, 0, 0.7165], ["Ga", "4c", 0.3033, 0, 0.4433]]}}, "values": {"formation_energy_eV_per_atom": -0.841, "energy_above_hull_meV_per_atom": 24, "cohesive_energy_eV_per_atom": 4.86, "band_gap_eV": 0.0, "states_at_fermi_level_per_eV_per_atom": 0.63, "unenhanced_sommerfeld_coefficient_mJ_per_K2_per_mol_of_atoms": 1.47, "density_g_per_cm3": 8.59, "volume_Å3_per_atom": 18.17, "magnetic_order": "none", "formation_energy_with_spin_orbit_eV_per_atom": -0.84, "band_gap_with_spin_orbit_eV": 0.0, "states_at_fermi_level_with_spin_orbit_per_eV_per_atom": 0.61, "dimensions_of_bonding": 3, "is_polar": true, "nearest_neighbours_Å": {"Ga–Ga": 2.59, "Rh–Ga": 2.59, "Ir–Ga": 2.6, "Y–Rh": 2.87, "Y–Ir": 2.89}, "neighbours": {"Y1": "3 Rh (1 at 2.87 and 2 at 3.06 Å), 10 Ga (4 at 3.02, 2 at 3.15 and 4 at 3.33 Å), 2 Ir at 3.58 Å and 2 Y at 3.72 Å", "Y2": "3 Ir (1 at 2.89 and 2 at 3.05 Å), 10 Ga (4 at 3.02, 2 at 3.14 and 4 at 3.35 Å), 2 Rh at 3.58 Å and 2 Y at 3.72 Å", "Rh": "6 Ga (2 at 2.59 and 4 at 2.60 Å) and 3 Y (1 at 2.87 and 2 at 3.06 Å)", "Ir": "6 Ga (2 at 2.60 and 4 at 2.61 Å) and 3 Y (1 at 2.89 and 2 at 3.05 Å)", "Ga1": "4 Ga (1 at 2.59, 1 at 2.88 and 2 at 3.21 Å), 2 Rh at 2.60 Å, 1 Ir at 2.60 Å and 5 Y (2 at 3.02, 1 at 3.15 and 2 at 3.33 Å)", "Ga2": "1 Rh at 2.59 Å, 2 Ir at 2.61 Å, 4 Ga (1 at 2.62, 1 at 2.88 and 2 at 3.21 Å) and 5 Y (2 at 3.02, 1 at 3.14 and 2 at 3.35 Å)"}, "lowest_mixture_of_other_formulas": [{"formula": "Y2Rh3Ga5", "space_group": "Ibam", "share_of_atoms": 0.417, "formation_energy_eV_per_atom": -0.876, "structure_is_from": "OQMD"}, {"formula": "Y3IrGa5", "space_group": "P-62m", "share_of_atoms": 0.25, "formation_energy_eV_per_atom": -0.837, "structure_is_by_analogy": true}, {"formula": "Y2Ir3Ga5", "space_group": "Ibam", "share_of_atoms": 0.208, "formation_energy_eV_per_atom": -0.843, "structure_is_from": "Alexandria"}, {"formula": "Y6Ir5Ga7", "space_group": "P6_3/mcm", "share_of_atoms": 0.125, "formation_energy_eV_per_atom": -0.924, "structure_is_by_analogy": true}], "energy_above_that_mixture_meV_per_atom": 24}, "notes_on_the_results": {"notes": ["No lower state came from starting with parallel spins."]}, "run_times": {"relaxation_and_ground_state": ["The learned potential PET-MAD, first guess at the structure, which DFT may not use (8 atoms): 12 s on 4 vCPUs (AMD EPYC).", "r²SCAN single point, 5 runs (8 atoms): from 13 s (72 k-points, spin-polarised) to 32 s (600 k-points) on 4 vCPUs (AMD EPYC), summing to 1.9 min.", "r²SCAN relaxation (8 atoms, 300 k-points, 6 steps): 13 s on 16 vCPUs (AMD EPYC).", "r²SCAN single point with band energies (8 atoms, 288 k-points, bands at 262 k-points): 15 s on 16 vCPUs (AMD EPYC).", "r²SCAN single point with density of states (8 atoms, 144 k-points, 1,152-point k-mesh for the density of states): 31 s on 4 vCPUs (AMD EPYC).", "r²SCAN+SOC single point with density of states (8 atoms, 144 k-points, 1,152-point k-mesh for the density of states): 32 s on 16 vCPUs (AMD EPYC).", "Together these used 26 vCPU-minutes."]}}